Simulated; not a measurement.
{"formula": "ZnAl2GeN4", "space_group": "I-42m", "property": "point defect", "of": {"defect": "Ge vacancy"}, "method": {"name": "r²SCAN supercell at one k-point, searched from several starting structures in PBEsol, corrected for its size, and set against HSE06's band edges", "program": "VASP 6.6.1, with our DFT code for the band edges and the permittivity, and pydefect 0.10.1 for the correction", "known_error": "This sort of defect wasn't checked systematically, but donors' levels deeper than 0.1 eV were 0.4 eV from measured ones on average, and anion vacancies' 0.6 eV; formation energies were 0.5 eV off for Schottky and Frenkel pairs, nearly all in halides, and a like calculation of neutral oxygen vacancies was 0.8 eV off."}, "notes": ["Charges from +4 to −4 were calculated, in a supercell of 80 atoms whose images lie 9.8 Å apart. There, at one mean-value k-point, away from Γ, VASP relaxed 60 defect structures with PBEsol, and then, with r²SCAN, the best at each charge that the defect held. A relaxation stops, often at its first step in the second functional, once it is predicted to gain under 4 meV more in the first or 8 meV in the second, and that gain is counted. One that runs out of steps may have up to 50 meV left. The size correction (after Kumagai and Oba) uses a static permittivity of 8.8 to 9.0 by axis.", "The remaining notes are on the crystal's structure and ground state.", "The gap in r²SCAN is typically 20 to 30% too narrow, by our tests."], "caution": "Some of these results are doubtful; see the notes after them.", "structure": {"cell": {"a": 4.462, "c": 8.725}, "sites": [["Zn", "2a", 0, 0, 0], ["Al", "4d", 0, 0.5, 0.25], ["Ge", "2b", 0, 0, 0.5], ["N", "8i", 0.2334, 0.2334, 0.3693]], "relaxed_in": "r²SCAN", "starting_structure": "a calculated one from the Alexandria database"}, "values": {"stable_charges": null, "transition_levels": null, "formation_energy_with_fermi_level_at_valence_band_top_eV": null, "formation_energy_with_fermi_level_in_mid_gap_eV": null}, "ground_state": {"method": "r²SCAN", "program": "our DFT code", "energy_above_hull_meV_per_atom": 9, "magnetic_order": "none"}, "notes_on_the_results": {"notes": ["The band edges are HSE06's, by our DFT code, 4.2 eV apart. Aligned by the mean electrostatic potential, HSE06's valence-band top lies 0.66 eV below r²SCAN's, and its conduction-band bottom 0.15 eV above r²SCAN's, whose gap is 3.41 eV with the supercell's settings. Unless it is said below, a deep level stays put while those edges move, so its depth changes by that edge's shift.", "The defect's levels aren't settled, since at a charge of +1 a run didn't finish or didn't settle.", "The study goes on without counting those runs of the defect, so none of the numbers below is settled. As the Fermi level rises through the gap, the defect's charge goes from +4 to +3, then +2, then −1, then −2, then −3, then −4. (+4/+3) lies 0.46 eV above the valence-band top and 3.77 eV below the conduction-band bottom. (+3/+2) lies 0.94 eV above the valence-band top and 3.29 eV below the conduction-band bottom. (+2/−1) lies 1.65 eV above the valence-band top and 2.58 eV below the conduction-band bottom. It takes more than one electron at once (negative U), and there the charge +1 lies 0.10 eV higher and 0 lies 0.59 eV higher. (−1/−2) lies 3.01 eV above the valence-band top and 1.22 eV below the conduction-band bottom. (−2/−3) isn't settled: it comes out 3.66 eV above the valence-band top and 0.57 eV below the conduction-band bottom, but would move towards the trapped hole's level by as much as that one is too deep. The crossing (−2/−4) doesn't depend on that, and lies 3.90 eV above the valence-band top. (−3/−4) lies 4.14 eV above the valence-band top and 0.09 eV below the conduction-band bottom: its hole traps itself on a single N (one with 2 Al and 1 Zn neighbours). That comes from the closed shell's own orbital, counted from the band edge, which avoids the self-interaction that spreads such a carrier. This level moves with that edge, so HSE06's shift is no part of its depth.", "At a charge of −4, its 4 nearest N (at first 1.86 Å away) move about 0.2 Å outwards. At a charge of −2, with two unpaired electrons and 80% of the atoms' spin on four N, its 4 nearest N (at first 1.86 Å away) move about 0.15 Å outwards. At a charge of −1, with three unpaired electrons and 82% of the atoms' spin on four N, its 4 nearest N (at first 1.86 Å away) move about 0.15 Å outwards. At a charge of +2, one N atom nearby moves 2.0 Å, into the empty site, and then has 3 N at 1.53 Å. At a charge of +3, with one unpaired electron and 52% of the atoms' spin on one N, one N atom nearby moves 2.2 Å, into the empty site, and then has 3 N at 1.44 Å. At a charge of −3 the defect has the trapped hole. 63% of its orbital is on one N, with 11% on another N nearby. The first N's 2 bonds to Al, of 1.76 Å, lengthen by 0.05 Å, and its bond to Zn, of 1.90 Å, lengthens by 0.05 Å.", "Formation energy, not settled: 7.98 eV with the Fermi level in mid-gap (3.74 eV at the valence-band top and 3.99 eV at the conduction-band bottom), with a chemical potential, counted from the element at 0 K, of 0.00 eV for Ge, in equilibrium with elemental Ge, elemental Zn and solid ZnGeN₂ from the Materials Project. By these energies the crystal can't form from N₂ at 1000 K and 1 bar (−1.03 eV for N), so, of the growths that its competing phases allow, the one that needs the least of that gas is taken, whether or not it is the best. These energies put the crystal 9 meV per atom above its competing phases of other formulas, which is within the functional's error, so it is taken as level with them, which narrows the chemical potentials' range or fixes them.", "At a charge of +2 the defect can capture an electron from the conduction-band bottom, which frees 2.48 eV. Its luminescence isn't settled, since its levels aren't, so these numbers are only for information. The atoms then move, by 5.2 amu^½ Å in mass-weighted distance, and give 0.94 eV to phonons, so the emission peaks at 1.53 eV. Of that relaxation, 0.13 eV is the correction for the cell's size, mostly for the ions' polarisation beyond it. The motion and its forces are only those within the cell. By the forces that set off that motion, the phonons' mean energy is 47 meV, and so the Huang–Rhys factor is 20. That makes the band 0.50 eV wide at half its height in the cold, and 0.58 eV at 300 K. The two states' parabolas cross 0.63 eV up, which is the classical barrier to capture without light. Any error in HSE06's gap passes into these energies. This capture is at the level (+2/+1), 1.75 eV above the valence-band top and 2.48 eV below the conduction-band bottom. That isn't among the levels above, since the state at a charge of +1 misses being stable by 0.10 eV where it comes nearest. In that state, with one unpaired electron and 55% of the atoms' spin on one N, one N atom nearby moves 2.3 Å, into the empty site, and then has 3 N at 1.45 Å.", "At a charge of +1 at least one starting structure didn't settle, or rearranged the whole cell, and is left out. At a charge of −2 or above, the vacancy's holes can bond the anions around it in many ways. So further starting structures brought those anions together, or moved one towards the empty site. The most promising new structures, if any, were also relaxed in r²SCAN, and count where it finds them clearly lower. A still lower one isn't ruled out.", "Each charge's spin was chosen at a k-point that splits degenerate levels, and in PBEsol unless another came close there, so a higher one may be the true one. At a charge of +2 and +3 it has in effect become N on Ge's site beside a vacancy of N. No barrier to that change was calculated, so a plain vacancy may persist, with other levels. Only the nearest neighbours are listed, so longer bonds may be left out."]}, "run_times": {"this_property": ["Our DFT code, r²SCAN single point (8 atoms, 5×5×5 k-mesh): 6 s on 4 vCPUs (Intel Xeon Platinum 8259CL).", "Our DFT code, HSE06 single point (8 atoms, 75 k-points): 10 s on 16 vCPUs (AMD EPYC).", "Our DFT code, r²SCAN single point with band energies (8 atoms, 245 k-points, bands at 4 k-points): 5 s on 4 vCPUs (Intel Xeon 6975P-C).", "Our DFT code, r²SCAN DFPT Γ-point phonons, permittivity and Born charges with their ground state (8 atoms, 5×5×5 k-mesh, further k-points of its own for the field's response): 36 s on 4 vCPUs (Intel Xeon Platinum 8375C).", "pydefect, finite-size charge corrections, 71 runs: 2 to 5 s each on 4 vCPUs, summing to 3.0 min.", "Its runs, timed or not, include those on the perfect crystal, and any on an element, but not those behind its hull of competing phases."]}}